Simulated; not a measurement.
{"formula": "CsTl2AsO4", "space_group": "Imm2", "property": "band gap", "method": {"name": "HSE06, without phonons or spin–orbit coupling, but for the values that name the coupling", "program": "dft", "known_error": "In our tests on 150 semiconductors to which it gave 1 to 4 eV, HSE06 missed the measured gap by 0.3 eV on average, and was up to about 1 eV too narrow in ionic ones."}, "notes": ["The change that spin–orbit coupling makes to the gap is from HSE06 made self-consistent with it.", "In our tests on 16 gaps under 4 eV, HSE06 with the coupling was 0.2 eV narrower than measured on average, and it can be 1 eV narrower in an ionic crystal.", "Coordinates of k are in the reciprocal axes of the conventional cell."], "values": {"band_gap_eV": 3.71, "gap_type": "direct", "valence_top_at": "zone-boundary point k = (0, 1, 0)", "conduction_bottom_at": "zone-boundary point k = (0, 1, 0)", "least_direct_gap_eV": 3.71, "band_gap_with_spin_orbit_eV": 3.61, "least_direct_gap_with_spin_orbit_eV": 3.61}, "structure": {"cell": {"a": 5.912, "b": 8.623, "c": 6.758}, "sites": [["Cs", "2a", 0, 0, 0], ["Tl", "4d", 0, 0.2238, 0.4979], ["As", "2b", 0, 0.5, 0.0185], ["O", "4c", 0.2604, 0, 0.3779], ["O", "4d", 0, 0.3358, 0.1567]], "relaxed_in": "r²SCAN", "starting_structure": "a calculated one, made by putting other elements into a structure from the Materials Project or the Crystallography Open Database and relaxing it with the learned potential PET-OMat"}, "ground_state": {"method": "r²SCAN", "program": "dft", "energy_above_hull_meV_per_atom": 29, "band_gap_eV": 3.11, "band_gap_with_spin_orbit_eV": 3.0, "magnetic_order": "none"}, "run_times": {"this_property": ["HSE06 single point with band energies, 2 runs (8 atoms): 12 s (45 k-points, bands at 4 k-points) and 12 s (3×3×3 k-mesh, bands at 3 k-points) on 16 vCPUs (Intel Xeon).", "HSE06+SOC single point with band energies (8 atoms, 3×3×3 k-mesh, bands at 3 k-points): 62 s on 16 vCPUs (AMD EPYC).", "Together these used 23 vCPU-minutes."]}}